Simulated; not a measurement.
{"formula": "Ti3Se4", "space_group": "C2/m", "property": "Raman spectrum", "method": {"name": "harmonic modes at Γ, from force constants by displacements in r²SCAN", "program": "The DFT code, with our own scripts for the modes and their symmetries", "known_error": "In our tests on 8 metals, half of 23 measured Raman lines were met within 2.1%, but three were 13 to 15% off."}, "notes": ["Only a few kinds of bond are examined in naming a mode's motion, so it may also stretch others.", "The lines' areas aren't calculated.", "Scattering by magnons is left out.", "The k-points can move a metal's low modes far: in our tests a denser mesh raised one by half in one metal, and made a large imaginary one real in another.", "Wavevectors q are in the reciprocal axes of the conventional cell.", "The remaining notes are on the crystal's structure and ground state.", "A real form can lie above another if it is made at high pressure or temperature. DFT can also misrank two forms, as r²SCAN puts rutile above anatase, and hcp Co above bcc.", "Without a U, r²SCAN can turn an insulating sulfide or selenide with moments into a metal, as r²SCAN did GaV₄S₈ in our tests, though most such metals had no gap in HSE06 either.", "r²SCAN can give a metal moments that are too large, or that the real one lacks, and can choose the wrong order."], "caution": "Some of these results are doubtful; see the notes after them.", "structure": {"cell": {"a": 13.638, "b": 3.614, "c": 6.459, "beta": 117.57}, "sites": [["Ti", "2a", 0, 0, 0], ["Ti", "4i", 0.2523, 0, 0.2944], ["Se", "4i", 0.1133, 0, 0.4523], ["Se", "4i", 0.3656, 0, 0.0292]], "relaxed_in": "r²SCAN", "starting_structure": "a calculated one from the Materials Project"}, "values": {"lines_allowed_by_symmetry": 9, "strongest_line_cm-1": null, "strongest_line_percent_of_area": null, "strongest_line_efficiency_1e-9_per_cm_per_sr": null, "total_efficiency_1e-9_per_cm_per_sr": null, "lines": [{"frequency_cm-1": 98, "symmetry": "Bg", "kinetic_energy_and_motion": "Se 74%, Ti 26%"}, {"frequency_cm-1": 108, "symmetry": "Ag", "kinetic_energy_and_motion": "Se 80%, Ti 20%"}, {"frequency_cm-1": 143, "symmetry": "Ag", "kinetic_energy_and_motion": "Se 74%, Ti 26%"}, {"frequency_cm-1": 162, "symmetry": "Bg", "kinetic_energy_and_motion": "Se 98%"}, {"frequency_cm-1": 173, "symmetry": "Ag", "kinetic_energy_and_motion": "Se 93%"}, {"frequency_cm-1": 192, "symmetry": "Ag", "kinetic_energy_and_motion": "Se 95%"}, {"frequency_cm-1": 229, "symmetry": "Bg", "kinetic_energy_and_motion": "Ti 72%, Se 28%; stretches Ti–Se"}, {"frequency_cm-1": 253, "symmetry": "Ag", "kinetic_energy_and_motion": "Ti 70%, Se 30%; stretches Ti–Se"}, {"frequency_cm-1": 274, "symmetry": "Ag", "kinetic_energy_and_motion": "Ti 72%, Se 28%; stretches Ti–Se"}], "optical_modes_by_where_symmetry_allows_them": {"Raman": "6Ag + 3Bg", "infrared": "3Au + 6Bu"}}, "ground_state": {"method": "r²SCAN", "program": "dft", "energy_above_hull_meV_per_atom": 10, "magnetic_order": "antiferromagnetic", "kind_of_order_is_decided_in_this_method": false}, "notes_on_the_results": {"notes": ["In r²SCAN the crystal has no gap, so any laser would be in resonance.", "Its harmonic spectrum, by frozen waves, has a mode of 109i cm⁻¹ at q = (0, 1/2, 1/2), so the crystal may distort at 0 K, and all of this is for the undistorted structure. r²SCAN can invent an imaginary mode in a magnetic metal: in our test it gave a stable ferromagnet (hcp Co) a large one, in two programs.", "The remaining notes are on the crystal's structure and ground state.", "The crystal lies 10 meV per atom above another structure of this formula, one from the Materials Project in space group P6_3/m.", "The magnetic order is undecided, since the lowest states are too close to rank with confidence."]}, "run_times": {"this_property": ["r²SCAN finite-difference Γ-point phonons with their ground state (14 atoms, 400 k-points, spin-polarised): 64 min on 16 vCPUs (AMD EPYC)."]}}